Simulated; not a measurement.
{"formula": "ScBr3", "space_group": "R-3", "property": "electronic permittivity and Born charges", "method": {"name": "HSE06 perturbation theory, with the ions held, on the structure from r²SCAN+rVV10", "program": "dft", "known_error": "In our tests of HSE06 on 19 crystals without moments, the electronic permittivity was typically 2% from the measured one, and at worst 35% too low."}, "notes": ["The indices and the reflectance, at normal incidence, hold well below the gap and above the vibrations, and the polarisability is by Clausius and Mossotti's relation. A single permittivity is a mean over directions, and the single index and the reflectance follow from the mean electronic permittivity. The principal indices are listed lowest first, and the birefringence is their spread.", "Tensors have x along a and y in the plane of a and b, and a Born tensor is that of the atom at its site's listed position, with a row for each direction of the field.", "The structure's stability wasn't tested in HSE06.", "The remaining notes are on the crystal's structure and ground state.", "The gap of a halide in r²SCAN+rVV10 is typically 25 to 35% too narrow, by our tests."], "values": {"electronic_permittivity": 3.7, "refractive_index": 1.92, "principal_refractive_indices": [1.828, 1.968, 1.968], "birefringence": 0.139, "reflectance_below_the_gap": 0.1, "electronic_polarisability_Å3_per_formula_unit": 13.5, "electronic_permittivity_tensor": [[3.87, 0, 0], [0, 3.87, 0], [0, 0, 3.34]], "born_charges_e": [{"site": "Sc", "mean": 3.34, "tensor": [[3.86, 0, 0], [0, 3.86, 0], [0, 0, 2.31]]}, {"site": "Br", "mean": -1.11, "tensor": [[-1.6, -0.54, 0.15], [-0.53, -0.97, -0.27], [0.17, -0.27, -0.77]]}]}, "structure": {"cell": {"a": 6.655, "c": 18.726}, "sites": [["Sc", "6c", 0, 0, 0.1664], ["Br", "18f", 0.0007, 0.3504, 0.4187]], "relaxed_in": "r²SCAN+rVV10", "starting_structure": "a calculated one from the Materials Cloud three-dimensional crystals database, as copied in the data set Massive Atomic Diversity"}, "ground_state": {"method": "r²SCAN+rVV10", "program": "dft", "energy_above_hull_meV_per_atom": 0, "magnetic_order": "none"}, "run_times": {"this_property": ["HSE06 single point (8 atoms, 16 k-points): 7 s on 16 vCPUs (AMD EPYC).", "HSE06 DFPT permittivity and Born charges with their ground state (8 atoms, 16 k-points, further k-points of its own for the field's response): 26 s on 16 vCPUs (AMD EPYC).", "Together these used 8.8 vCPU-minutes."]}}